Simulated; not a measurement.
{"formula": "MgCu2Si", "space_group": "Cmcm", "property": "relaxed structure and formation energy", "method": {"name": "r²SCAN", "program": "dft", "known_error": "On alloys and other crystals with few anions or none in our tests, it missed measured formation enthalpies by 0.05 eV per atom and volumes by 1.5% on average. Its competing phases and elements may have used any of our builds. Put on one zero, their energies agreed within 0.13 meV per atom in nine of ten, but about one magnetic run in fifty ended in another state."}, "notes": ["A learned potential took the relaxation's first steps, and DFT finished it. No distortion of lower symmetry was looked for, except any that an order of spins or orbitals brings, so the crystal may be unstable against one.", "The hull is built from a list of measured and predicted phases of these elements, in the same method. Most of those were relaxed by a learned potential and then loosely by DFT, which in a few left the potential's cell as it was.", "In our tests the cohesive energies of 22 transition metals missed by 0.4 eV per atom on average, and a compound carries its elements' errors in proportion.", "The states at the Fermi level are averaged over about 0.1 eV.", "The formation energy is relative to hcp Mg, fcc Cu and diamond Si.", "Our list of phases has no other structure of this formula, so none was compared."], "structure": {"cell": {"a": 3.842, "b": 9.054, "c": 6.613}, "sites": [["Mg", "4c", 0, 0.0619, 0.25], ["Cu", "8f", 0, 0.3539, 0.0608], ["Si", "4c", 0, 0.7717, 0.25]], "relaxed_in": "r²SCAN", "before_relaxation": {"source": "a calculated one from the Alexandria database", "space_group": "Cmcm", "cell": {"a": 3.902, "b": 9.057, "c": 6.68}, "sites": [["Mg", "4c", 0, 0.0628, 0.25], ["Cu", "8f", 0, 0.3548, 0.0602], ["Si", "4c", 0, 0.7716, 0.25]]}}, "values": {"formation_energy_eV_per_atom": -0.09, "energy_above_hull_meV_per_atom": 110, "cohesive_energy_eV_per_atom": 3.63, "band_gap_eV": 0.0, "states_at_fermi_level_per_eV_per_atom": 0.36, "unenhanced_sommerfeld_coefficient_mJ_per_K2_per_mol_of_atoms": 0.84, "density_g_per_cm3": 5.18, "volume_Å3_per_atom": 14.38, "magnetic_order": "none", "dimensions_of_bonding": 3, "is_polar": false, "nearest_neighbours_Å": {"Cu–Si": 2.35, "Mg–Si": 2.63}, "neighbours": {"Mg": "3 Si (1 at 2.63 and 2 at 2.70 Å) and 10 Cu (4 at 2.91, 2 at 2.93 and 4 at 2.97 Å)", "Cu": "3 Si (1 at 2.35 and 2 at 2.41 Å), 4 Cu (1 at 2.50, 1 at 2.76 and 2 at 2.81 Å) and 5 Mg (2 at 2.91, 1 at 2.93 and 2 at 2.97 Å)", "Si": "6 Cu (2 at 2.35 and 4 at 2.41 Å) and 3 Mg (1 at 2.63 and 2 at 2.70 Å)"}, "shortest_distances_of_other_pairs_Å": {"Mg–Mg": 3.49, "Si–Si": 3.84}, "lowest_mixture_of_other_formulas": [{"formula": "Mg6Cu16Si7", "space_group": "Fm-3m", "share_of_atoms": 0.518, "formation_energy_eV_per_atom": -0.187, "structure_is_from": "the Materials Project"}, {"formula": "Mg2Cu3Si", "space_group": "P6_3/mmc", "share_of_atoms": 0.429, "formation_energy_eV_per_atom": -0.241, "structure_is_from": "the Materials Project"}, {"formula": "Si", "share_of_atoms": 0.054}], "energy_above_that_mixture_meV_per_atom": 110}, "notes_on_the_results": {"notes": ["No lower state came from starting with parallel spins."]}, "run_times": {"relaxation_and_ground_state": ["The learned potential PET-MAD, first guess at the structure, which DFT may not use (8 atoms): 12 s on 4 vCPUs (Intel Xeon).", "r²SCAN single point, 5 runs (8 atoms): from 7 s (288 k-points, light settings) to 14 s (800 k-points) on 4 vCPUs (AMD EPYC), summing to 52 s.", "r²SCAN relaxation, 2 runs (8 atoms, 6 steps): 10 s (320 k-points) and 12 s (800 k-points) on 16 vCPUs (AMD EPYC).", "r²SCAN single point with band energies (8 atoms, 400 k-points, bands at 332 k-points): 8 s on 16 vCPUs (AMD EPYC).", "Together these used 12 vCPU-minutes."]}}